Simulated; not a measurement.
{"series": "The Co vacancy on Co (hcp)", "what_changes": "the face", "about": "These values are gathered from the members' own records, and the series may have further members that aren't given here. A pair of members is compared in the methods that have both. The methods disagree on it if two put it in opposite orders, each by more than any stated margin, and it's otherwise too close to tell if one is within that margin. Signs are counted likewise. A percentage is null where the mean size is within the margin. Agreement between methods doesn't show that they're right.", "quantities": [{"quantity": "its migration barrier in the easiest direction, in eV", "methods_and_checks": ["Plane-wave DFT, on the structures of each member's meta-GGA, which began from a learned potential's search. PBEsol and RPBE are single points. A migration barrier is the highest saddle of the lowest route found on which the defect advances without end, over the lowest form that has the same atoms, which needn't lie on that route. The faces are bare and relaxed, and are ideal cuts unless a note says otherwise. A plane's energy here is the mean of an ideal cut's two sides, so a single face of another plane can be lower. This method missed its lab check. The main method differed from 11 measured barriers of a metal's own adatom, on faces of Al, Cu, Ir, Rh and W, by 22% on average (9 too high), and gave no value for 1 more. Our limit for passing is 20%. Vacancies, formation energies and compounds' faces are unchecked."], "members": [{"member": "(0001)"}, {"member": "(10-10)"}, {"member": "(10-12)"}, {"member": "(11-20)"}, {"member": "(11-21)"}]}, {"quantity": "its activation energy in the easiest direction, with its effective formation from the bulk at the exact composition, in eV", "methods_and_checks": ["Plane-wave DFT, on the structures of each member's meta-GGA, which began from a learned potential's search. PBEsol and RPBE are single points. A migration barrier is the highest saddle of the lowest route found on which the defect advances without end, over the lowest form that has the same atoms, which needn't lie on that route. The faces are bare and relaxed, and are ideal cuts unless a note says otherwise. A plane's energy here is the mean of an ideal cut's two sides, so a single face of another plane can be lower. This method missed its lab check. The main method differed from 11 measured barriers of a metal's own adatom, on faces of Al, Cu, Ir, Rh and W, by 22% on average (9 too high), and gave no value for 1 more. Our limit for passing is 20%. Vacancies, formation energies and compounds' faces are unchecked."], "members": [{"member": "(0001)"}, {"member": "(10-10)"}, {"member": "(10-12)"}, {"member": "(11-20)"}]}]}